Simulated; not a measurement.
{"formula": "Mg3Hg", "space_group": "P6_3/mmc", "property": "phonon spectrum", "method": {"name": "harmonic phonons by finite displacements in r²SCAN", "program": "Our DFT code for the forces and phonopy 4.13 for the interpolation, with our own scripts for the force constants and sums", "known_error": "In our tests of r²SCAN, 11 of 136 crystals with a measured structure had an imaginary mode, and in 7 crystals whose lowest mode was at 20i to 73i cm⁻¹, VASP's lay within 9 cm⁻¹ of it."}, "notes": ["The force constants are from frozen waves at 8 distinct wavevectors, on a superlattice that is at least 16 Å across.", "The electrons are smeared by 0.15 eV, which weakens any anomaly that comes from the Fermi surface.", "The zone's boundary is listed only where a wave doubles the cell.", "In a metal an imaginary mode can depend on the functional: in our test on a compound without moments, one of about 70i cm⁻¹ in r²SCAN was a real 75 in PBEsol.", "The k-points can move a metal's low modes far: in our tests a denser mesh raised one by half in one metal, and made a large imaginary one real in another.", "The dispersion's lines are in the reciprocal axes of the conventional cell, and run from Γ up to the wave that doubles the primitive cell. A point with * is interpolated, which is least sure for the lowest branches, and can make a real mode imaginary.", "A negative frequency is an imaginary one.", "The values leave out spin–orbit coupling."], "caution": "Some of these results are doubtful; see the notes after them.", "values": {"has_imaginary_modes": true, "most_imaginary_frequency_cm-1": -92, "most_imaginary_at": "Γ", "highest_frequency_cm-1": 306, "optical_frequencies_at_gamma_cm-1": [-92, 42, 42, 86, 99, 112, 112, 115, 115, 191, 196, 196, 206, 206, 218, 256, 256, 263, 263, 277, 283], "frequencies_at_zone_boundary_cm-1": {"M": [-80, -29, 39, 49, 62, 62, 71, 75, 94, 109, 148, 157, 160, 182, 187, 213, 218, 224, 235, 255, 262, 274, 289, 306], "L": [-43, -43, 45, 45, 65, 65, 73, 73, 101, 101, 140, 140, 176, 176, 199, 199, 218, 218, 254, 254, 270, 270, 297, 297], "A": [32, 32, 33, 33, 33, 33, 75, 75, 114, 114, 114, 114, 201, 201, 201, 201, 202, 202, 260, 260, 260, 260, 283, 283]}, "dispersion_cm-1": {"(ζ, 0, 0)": {"ζ = 0": [-92, 0, 0, 0, 42, 42, 86, 99, 112, 112, 115, 115, 191, 196, 196, 206, 206, 218, 256, 256, 263, 263, 277, 283], "ζ = 1/8*": [-91, 19, 21, 37, 46, 51, 83, 95, 111, 113, 117, 117, 180, 193, 194, 206, 215, 218, 252, 257, 263, 266, 281, 284], "ζ = 1/4*": [-87, 33, 38, 50, 63, 64, 75, 78, 107, 110, 126, 134, 168, 187, 191, 208, 217, 224, 244, 259, 261, 270, 284, 292], "ζ = 3/8*": [-83, 35, 39, 50, 53, 69, 70, 73, 98, 109, 141, 150, 162, 182, 188, 212, 216, 225, 237, 258, 261, 273, 288, 302], "ζ = 1/2": [-80, -29, 39, 49, 62, 62, 71, 75, 94, 109, 148, 157, 160, 182, 187, 213, 218, 224, 235, 255, 262, 274, 289, 306]}, "(ζ, ζ, 0)": {"ζ = 0": [-92, 0, 0, 0, 42, 42, 86, 99, 112, 112, 115, 115, 191, 196, 196, 206, 206, 218, 256, 256, 263, 263, 277, 283], "ζ = 1/6": [-83, 39, 47, 49, 53, 66, 66, 75, 106, 125, 126, 133, 166, 181, 195, 208, 218, 225, 245, 249, 267, 271, 290, 291], "ζ = 1/4*": [-66, -57, 48, 53, 54, 65, 73, 75, 108, 132, 134, 147, 163, 163, 207, 211, 218, 223, 240, 240, 268, 272, 295, 299], "ζ = 1/3": [-75, -45, 53, 53, 56, 56, 76, 76, 117, 141, 141, 143, 143, 169, 213, 216, 220, 220, 236, 236, 270, 270, 300, 300], "ζ = 1/2": [-80, -29, 39, 49, 62, 62, 71, 75, 94, 109, 148, 157, 160, 182, 187, 213, 218, 224, 235, 255, 262, 274, 289, 306]}, "(0, 0, ζ)": {"ζ = 0": [-92, 0, 0, 0, 42, 42, 86, 99, 112, 112, 115, 115, 191, 196, 196, 206, 206, 218, 256, 256, 263, 263, 277, 283], "ζ = 1/8*": [-88, 10, 10, 23, 42, 42, 86, 96, 112, 112, 115, 115, 192, 196, 196, 205, 205, 216, 256, 256, 263, 263, 278, 283], "ζ = 1/4*": [-75, 19, 19, 40, 40, 44, 85, 86, 113, 113, 115, 115, 194, 197, 197, 204, 204, 212, 257, 257, 262, 262, 280, 284], "ζ = 3/8*": [-50, 27, 27, 37, 37, 59, 69, 82, 113, 113, 114, 114, 197, 199, 199, 203, 203, 207, 259, 259, 261, 261, 281, 284], "ζ = 1/2": [32, 32, 33, 33, 33, 33, 75, 75, 114, 114, 114, 114, 201, 201, 201, 201, 202, 202, 260, 260, 260, 260, 283, 283]}}, "density_of_states": {"bin_width_cm-1": 20, "percent_of_modes": [0, 2, 11, 12, 1, 7, 6, 3, 6, 5, 12, 3, 7, 8, 7, 1], "percent_imaginary": 6.4}, "mean_frequency_cm-1": null, "zero_point_energy_meV_per_atom": null, "vibrational_entropy_J_per_K_mol_atoms": null, "isochoric_heat_capacity_J_per_K_mol_atoms": null}, "structure": {"cell": {"a": 4.82, "c": 8.598}, "sites": [["Mg", "2b", 0, 0, 0.25], ["Mg", "4f", "1/3", "2/3", 0.5781], ["Hg", "2c", "1/3", "2/3", 0.25]], "relaxed_in": "r²SCAN", "starting_structure": "a calculated one from the Materials Project"}, "ground_state": {"method": "r²SCAN", "program": "our DFT code", "energy_above_hull_meV_per_atom": 28, "magnetic_order": "none"}, "notes_on_the_results": {"notes": ["The imaginary modes weren't calculated again with more k-points, although too few can make one where the bands are steep.", "There are imaginary modes at 7 of the 8 wavevectors that were calculated. The lowest calculated mode is 92i cm⁻¹ at Γ. It has 81% of its kinetic energy on Mg and 19% on Hg, and moves the atoms mostly along c. Mg moves furthest. So the crystal, as calculated, would distort at 0 K, unless zero-point motion prevents it. Heat can make such a structure stable, which harmonic phonons can't show.", "The sums over the modes don't count as values, since they need every mode to be real. With every imaginary mode, which is 6.4% of all, taken as a real one of the same size, the sums over the zone give a mean frequency of 157 cm⁻¹, a zero-point energy of 29.2 meV per atom, and at 298 K an entropy of 37.5 and a heat capacity of 23.5 J/(K·mol of atoms). The lowest gap in the spectrum runs from 225 to 235 cm⁻¹.", "The remaining notes are on the crystal's structure and ground state.", "Another structure of this formula, one from the Materials Project in space group P6_3/mmc too but with its atoms arranged differently, lies 14 meV per atom below the crystal."]}, "run_times": {"this_property": ["Our DFT code, r²SCAN single point (8 atoms, 648 k-points): 14 s on 4 vCPUs (Intel Xeon).", "Our DFT code, r²SCAN single point, 30 runs: from 21 s (8 atoms, 648 k-points) to 5.3 min (48 atoms, 108 k-points) on 16 vCPUs, summing to 59 min.", "phonopy, phonon spectrum and thermal properties from given force constants (8 atoms): 1 s on 4 vCPUs (AMD EPYC).", "phonopy, phonon density of states from given force constants (8 atoms): 2 s on 4 vCPUs (AMD EPYC).", "phonopy, phonon dispersion from given force constants (8 atoms): 1 s on 4 vCPUs (AMD EPYC).", "Together these used 16 vCPU-hours."]}}